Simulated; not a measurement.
{"series": "Loss of py from MF4(py) as a neutral molecule, in the gas", "what_changes": "the central atom, M", "about": "These values are gathered from the members' own records, and the series may have further members that aren't given here. A pair of members is compared in the methods that have both. The methods disagree on it if two put it in opposite orders, each by more than any stated margin, and it's otherwise too close to tell if one is within that margin. Signs are counted likewise. A percentage is null where the mean size is within the margin. Agreement between methods doesn't show that they're right.", "quantities": [{"quantity": "the reaction's enthalpy at 298 K, in kJ/mol", "methods_and_checks": ["Single points, in Gaussian bases, on PBE0-D3(BJ) structures, with shared vibrational and spin–orbit terms. CCSD(T) is in a triple-zeta basis, with MP2's correction to quadruple zeta. A member may never have been made. The check that follows covers only the members that are marked as within it. On 25 measured binding enthalpies of neutral ligands (mostly CO on transition metals, and amines and ethers on group 13), ωB97M-V is off by a mean of 13 kJ/mol (12%), and misses the marks that were set beforehand."], "members": [{"member": "TiF4(py)", "ωB97M-V": 81.1, "PBE0-D3(BJ)": 78.7, "r²SCAN-D4": 82.3, "ωB97M(2)": 84.0, "CCSD(T)": 89.9}, {"member": "ZrF4(py)", "ωB97M-V": 102.0, "PBE0-D3(BJ)": 96.9, "r²SCAN-D4": 99.4, "ωB97M(2)": 104.0, "CCSD(T)": 106.6}, {"member": "HfF4(py)", "ωB97M-V": 108.9, "PBE0-D3(BJ)": 102.7, "r²SCAN-D4": 105.7, "ωB97M(2)": 111.8, "CCSD(T)": 110.1}, {"member": "SiF4(py)", "ωB97M-V": 40.7, "PBE0-D3(BJ)": 40.2, "r²SCAN-D4": 42.9, "ωB97M(2)": 37.0, "CCSD(T)": 32.9}, {"member": "GeF4(py)", "ωB97M-V": 77.1, "PBE0-D3(BJ)": 74.9, "r²SCAN-D4": 82.2, "ωB97M(2)": 75.3, "CCSD(T)": 73.7}, {"member": "SnF4(py)", "ωB97M-V": 124.5, "PBE0-D3(BJ)": 122.2, "r²SCAN-D4": 129.2, "ωB97M(2)": 125.1, "CCSD(T)": 125.1}], "agreement": {"margin": 4.0, "all methods": {"on_each_member's_sign": {"agree": 6, "disagree": 0}, "on_each_pair's_order": {"agree": 13, "disagree": 0, "too_close_to_tell": 2}}, "PBE0-D3(BJ) against ωB97M-V": {"on_each_member's_sign": {"agree": 6, "disagree": 0}, "on_each_pair's_order": {"agree": 14, "disagree": 0, "too_close_to_tell": 1}, "mean_difference": -3.12, "mean_absolute_difference_as_percent_of_the_mean_size": 3.5, "mean_absolute_difference_in_changes_between_members_as_percent_of_their_mean_size": 7.0}, "r²SCAN-D4 against ωB97M-V": {"on_each_member's_sign": {"agree": 6, "disagree": 0}, "on_each_pair's_order": {"agree": 14, "disagree": 0, "too_close_to_tell": 1}, "mean_difference": 1.23, "mean_absolute_difference_as_percent_of_the_mean_size": 3.6, "mean_absolute_difference_in_changes_between_members_as_percent_of_their_mean_size": 12.0}, "ωB97M(2) against ωB97M-V": {"on_each_member's_sign": {"agree": 6, "disagree": 0}, "on_each_pair's_order": {"agree": 14, "disagree": 0, "too_close_to_tell": 1}, "mean_difference": 0.483, "mean_absolute_difference_as_percent_of_the_mean_size": 2.6, "mean_absolute_difference_in_changes_between_members_as_percent_of_their_mean_size": 9.1}, "CCSD(T) against ωB97M-V": {"on_each_member's_sign": {"agree": 6, "disagree": 0}, "on_each_pair's_order": {"agree": 13, "disagree": 0, "too_close_to_tell": 2}, "mean_difference": 0.667, "mean_absolute_difference_as_percent_of_the_mean_size": 4.9, "mean_absolute_difference_in_changes_between_members_as_percent_of_their_mean_size": 20.1}}}, {"quantity": "the length of the bond that breaks, in Å", "methods_and_checks": ["Relaxed in PBE0-D3(BJ), in the DFT code. On 33 measured gas-phase bond lengths, PBE0-D3(BJ) is off by a mean of 0.009 Å (0.5%), and passes the marks that were set beforehand."], "members": [{"member": "TiF4(py)", "PBE0-D3(BJ)": 2.305}, {"member": "ZrF4(py)", "PBE0-D3(BJ)": 2.445}, {"member": "HfF4(py)", "PBE0-D3(BJ)": 2.411}, {"member": "SiF4(py)", "PBE0-D3(BJ)": 2.096}, {"member": "GeF4(py)", "PBE0-D3(BJ)": 2.116}, {"member": "SnF4(py)", "PBE0-D3(BJ)": 2.247}]}]}